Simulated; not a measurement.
{"material": "amorphous Ni₈₃P₁₁Zr₆", "nominal_atomic_percent": {"Ni": 83.0, "P": 11.0, "Zr": 6.0}, "how_its_cells_were_made": "The learned potential PET-MAD-S 1.6 cooled 6 melts of about 100 atoms (starting temperature 1600 to 1700 K) at 17 to 53 K/ps, with its pressure corrected to DFT's, to 45% of their starting temperature, and then to 300 K in a few ps. VASP, in r²SCAN at one k-point, with collinear spin from a ferromagnetic start, then relaxed each glass's atoms and volume at 0 K. So fast a quench leaves more disorder than a real glass has, and the composition may really crystallise or unmix.", "cell": "Number 4 of 5. One cell's values scatter about the glass's.", "atoms_in_the_cell": {"Ni": 85, "P": 12, "Zr": 6}, "structure": {"method": "A learned potential's quench, relaxed in r²SCAN by VASP.", "cubic_cell_side_angstrom": 10.511, "positions_angstrom": {"Ni": [[9.33, 6.18, 7.51], [7.35, 1.99, 0.36], [7.99, 0.23, 1.73], [9.98, 0.05, 9.55], [5.0, 7.65, 7.87], [7.44, 5.8, 5.92], [7.74, 0.15, 9.01], [1.27, 7.67, 1.5], [8.67, 2.38, 2.64], [4.15, 6.75, 3.93], [7.1, 1.63, 7.18], [10.19, 0.63, 3.27], [2.34, 5.43, 2.5], [4.93, 5.8, 6.06], [4.96, 5.78, 9.47], [3.17, 1.75, 8.35], [7.47, 7.69, 7.69], [5.44, 3.63, 0.24], [4.08, 3.41, 2.43], [2.15, 2.0, 1.69], [7.22, 5.96, 1.74], [3.87, 10.15, 9.2], [0.64, 2.05, 8.96], [3.28, 7.69, 6.0], [1.82, 9.86, 2.5], [10.31, 8.62, 3.59], [2.77, 6.54, 10.36], [8.79, 7.88, 5.69], [6.7, 1.39, 3.5], [4.04, 9.2, 4.15], [3.63, 8.11, 2.01], [10.12, 1.65, 0.83], [6.99, 3.87, 8.96], [2.56, 5.57, 5.21], [3.03, 3.99, 0.31], [0.05, 6.28, 2.98], [1.71, 0.3, 10.44], [3.8, 10.38, 1.18], [7.44, 6.27, 9.79], [3.83, 9.74, 6.72], [10.02, 9.88, 5.55], [8.54, 1.29, 5.11], [4.5, 3.8, 8.53], [6.9, 8.22, 0.95], [5.83, 10.02, 7.77], [1.08, 6.28, 8.52], [5.56, 1.66, 9.12], [3.95, 0.99, 3.42], [2.0, 7.65, 3.81], [8.68, 8.53, 9.87], [3.24, 5.85, 7.73], [0.62, 8.39, 9.67], [10.17, 4.38, 8.96], [8.64, 4.74, 3.16], [5.36, 1.63, 1.55], [0.7, 5.49, 0.53], [3.42, 3.66, 6.41], [4.72, 8.08, 10.35], [8.8, 2.26, 9.15], [6.12, 3.79, 6.65], [9.52, 0.91, 7.34], [7.44, 3.39, 4.66], [0.33, 3.71, 2.29], [9.94, 3.18, 4.51], [3.09, 1.29, 5.79], [7.8, 9.93, 6.47], [0.82, 4.57, 6.59], [5.73, 9.97, 2.58], [5.08, 2.72, 4.72], [0.6, 1.45, 5.52], [10.27, 9.63, 1.2], [6.61, 3.57, 2.32], [5.97, 7.75, 2.99], [7.84, 9.68, 4.06], [9.62, 8.96, 7.73], [9.32, 7.01, 1.16], [6.26, 5.42, 3.9], [5.65, 0.34, 5.36], [6.01, 10.34, 0.13], [2.04, 4.05, 8.66], [9.62, 5.66, 5.16], [8.2, 7.06, 3.63], [2.75, 8.12, 8.4], [2.31, 3.18, 4.13], [1.89, 9.73, 5.04]], "P": [[6.53, 8.69, 9.33], [9.73, 6.54, 9.61], [8.57, 8.74, 2.24], [2.6, 8.8, 0.08], [3.76, 1.8, 0.01], [6.4, 5.7, 7.81], [1.58, 2.57, 7.05], [0.84, 4.79, 4.22], [0.93, 3.34, 0.2], [4.94, 1.9, 6.9], [1.8, 1.09, 3.73], [4.23, 4.6, 4.2]], "Zr": [[8.69, 4.2, 0.59], [0.78, 7.43, 6.19], [1.42, 10.27, 7.69], [8.85, 3.56, 6.86], [6.03, 8.17, 5.47], [4.79, 5.82, 1.51]]}}, "density": {"method": "The volume that VASP's r²SCAN gave after the learned potential's quench.", "known_error": "Against 31 measured amorphous metals it was 3% high on average, and its root-mean-square error in a change was 9%.", "g_per_cm3": 8.45}}